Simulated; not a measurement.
{"formula": "Ca2Zn4SnGe3", "space_group": "P-4m2", "property": "Mössbauer parameters", "of": {"nucleus": "119Sn"}, "method": {"name": "r²SCAN", "program": "dft", "known_error": "In our tests its isomer shifts missed 27 measured ones by 0.12 mm/s on average, and its splittings were typically a quarter off, and too large for tin(II)."}, "notes": ["The parameters are for atoms at rest. Velocities are for the γ ray of 23.87 keV. The splitting has the sign of eQVzz, for the excited level's tabulated quadrupole moment Q of −132 mb (Stone, IAEA, INDC(NDS)-0833, 2021).", "The isomer shift is against CaSnO₃ or SnO₂, from the density at the nucleus by a straight line that is fitted to the measured shifts of 27 sites. How well it ranks similar crystals hasn't been tested.", "Spin–orbit coupling is left out, which can move the gradients at and beside Sn. In our tests it moved some heavy elements' by next to nothing, and Bi's in Bi₂Se₃ by over half.", "The remaining notes are on the crystal's structure and ground state.", "r²SCAN puts grey tin, the reference for Sn, about 0.1 eV per atom too far below white tin, the metal (against the real difference in Mehl et al., arXiv:2010.07168). So a metal's formation energy can be about 0.1 eV too high for each Sn atom, as our fit to measured intermetallics also finds, with a wide scatter. That changes its energy above the hull only where elemental Sn is a competing phase."], "values": {"sites": {"Sn": {"isomer_shift_mm_per_s": 2.09, "quadrupole_splitting_mm_per_s": 1.22, "Vzz_1e21_V_per_m2": -14.7, "asymmetry": 0, "Vzz_axis": "along c"}}}, "structure": {"cell": {"a": 4.324, "c": 10.772}, "sites": [["Ca", "2g", 0, 0.5, 0.238], ["Zn", "1a", 0, 0, 0], ["Zn", "1b", 0.5, 0.5, 0], ["Zn", "2g", 0, 0.5, 0.6454], ["Sn", "1c", 0.5, 0.5, 0.5], ["Ge", "1d", 0, 0, 0.5], ["Ge", "2g", 0, 0.5, 0.8683]], "relaxed_in": "r²SCAN", "starting_structure": "a calculated one from the Alexandria database"}, "ground_state": {"method": "r²SCAN", "program": "dft", "energy_above_hull_meV_per_atom": 38, "magnetic_order": "none"}, "notes_on_the_results": {"notes": ["By Löwdin's projections, Sn's valence shell holds 1.57 s and 3.22 p electrons, of which the p orbital along the axis of Vzz holds 1.31 electrons, and the two across it 0.95 each on average. These counts move charge from anions to cations, so they compare only between sites with like neighbours, and to about 0.03 electron. In our tests such counts followed large changes of a gradient, but not always those of about 10%. In a few test crystals an s electron was worth about +3.6 mm/s of shift, and a p electron −0.4."]}, "run_times": {"this_property": ["r²SCAN single point with electric field gradients, 2 runs (10 atoms): 17 s (968 k-points) and 28 s (1,960 k-points) on 16 vCPUs (AMD EPYC).", "r²SCAN single point (10 atoms, 432 k-points): 32 s on 4 vCPUs (AMD EPYC).", "Together these used 14 vCPU-minutes."]}}